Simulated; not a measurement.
{"material": "amorphous Lu₀.₅Zr₀.₅O₁.₅N₀.₁₇ on Ge", "family": "amorphous insulators on silicon, germanium and other cubic channels", "design": {"channel": "Ge", "host": "Zr", "guest": "Lu", "share": 0.5, "nitrogen": 0.1}, "what": "one periodic stack of amorphous Lu₀.₅Zr₀.₅O₁.₅N₀.₁₇ and Ge(001), with two interfaces", "formula": "Lu23Zr23Ge88N9O83", "method": "A stack is periodic, with two abrupt interfaces on Ge(001), and has no native oxide, interlayer, hydrogen or fixed charge. The insulator has just enough extra anions to take the electrons of the faces' cut bonds. The insulator was melted and quenched between the faces by the learned potential PET-MAD, with every mass set to 25 u, under restraints that keep the channel whole, its back bonds free of anions, the anions apart and the film unpolarised. Then r²SCAN relaxed it for up to about eight steps at one k-point, with the channel's inner planes held, and lined up the two sides by the potentials at their atoms. The insulator's edges are medians over 6 cells of the glass alone, which PET-MAD quenched and r²SCAN relaxed. They are from PBE0 with 1/ε∞ of exact exchange, in one snapshot of PET-MAD's zero-point and 300 K vibrations. The channel's edges are HSE06's at r²SCAN's lattice, with the valence edge raised as spin–orbit coupling raises r²SCAN's. The code is our DFT code, but for the channel's lattice and spin–orbit shift and the glass's ε∞, which are VASP's.", "check_against_measurements": {"summary": "This method failed its check, against internal photoemission from one group on 12 channels and photoemission from seven groups on silicon. Between channels, a change in the insulator's conduction edge over the channel's valence edge was 0.68 eV off (root mean square), where 0.5 was allowed and predicting no change gives 0.70. A change of insulator was 0.69 eV off for electrons, against 0.64, and 0.87 for holes, against 0.92. Without silica, both were about twice as far off as predicting no change. Against internal photoemission, the conduction edges of insulators other than silica lay 0.5 eV too low on silicon, on average, and 0.5 eV too high on germanium. Barriers for holes were 0.7 eV too high on average, and Al₂O₃'s and HfO₂'s on silicon 0.9 to 2.3 eV too high. Nine of the alloy channels weren't compared, SiGe among them. The channel's gap, which the barrier for electrons subtracts, is unchecked, as are the density, the permittivity and the bonds.", "properties": {}}, "caveats": ["The potential feels no long-range field, and it sets where the ions near the interface end up, and so the interface's dipole. Melting eight pairs again in r²SCAN moved their mean barriers by up to 0.7 eV, and the standard errors leave that out.", "A stack has a gap if r²SCAN gives it over 0.3 eV at its one k-point. The others are averaged in, and the mean is unsound if they are the majority.", "By our own rule, a cell is partly crystallised if its cations' strongest Bragg peak is over half a perfect crystal's. Glassy ones have 0.15 to 0.4 of it, and some lie between.", "The hybrid's gaps of these glasses can miss those of real films by about 2 eV either way. Silica's is 9.9 eV against a measured 8.9 (Afanas'ev and Stesmans, 2000)."], "this_stack": {"electron_barrier_ev": 1.912, "hole_barrier_ev": 2.292, "r2scan_gap_at_one_k_point_ev": 0.636}, "mean_of_all_stacks": {"electron_barrier_ev": 2.178, "hole_barrier_ev": 2.026, "percent_with_a_gap": 70.0}, "partly_crystallised": false, "strongest_bragg_peak_of_the_cations": 0.448, "mean_atom_of_the_channel_faces": {"bonds_to_insulator_anions": 2.125, "bonds_to_insulator_cations": 0.0, "bonds_along_the_face": 0.0, "share_with_under_four_bonds": 0.0}, "largest_force_left_ev_angstrom": 0.495, "quench_ps": 14.1, "structure_from_learned_potential": {"lattice_angstrom": [[11.361, 0.0, 0.0], [0.0, 11.361, 0.0], [0.0, 0.0, 30.707]], "sites_fractional": [["Ge", 0.959, 0.9603, 0.4622], ["Ge", 0.2874, 0.2455, 0.4741], ["Ge", 0.016, 0.4861, 0.4698], ["Ge", 0.2146, 0.7297, 0.4675], ["Ge", 0.508, 0.9841, 0.4691], ["Ge", 0.7742, 0.2699, 0.455], ["Ge", 0.5471, 0.5458, 0.4694], ["Ge", 0.7493, 0.7432, 0.4547], ["Ge", 0.1394, 0.3576, 0.423], ["Ge", 0.381, 0.1115, 0.4211], ["Ge", 0.1133, 0.8631, 0.4165], ["Ge", 0.3808, 0.6299, 0.4236], ["Ge", 0.6188, 0.3851, 0.4184], ["Ge", 0.8772, 0.1183, 0.4142], ["Ge", 0.6215, 0.8735, 0.4135], ["Ge", 0.8889, 0.6124, 0.4177], ["Ge", 0.0064, 0.2499, 0.3718], ["Ge", 0.2462, 0.9975, 0.3735], ["Ge", 0.9954, 0.7442, 0.3687], ["Ge", 0.2541, 0.4985, 0.3753], ["Ge", 0.4975, 0.2477, 0.3731], ["Ge", 0.7474, 0.9991, 0.3692], ["Ge", 0.4937, 0.7486, 0.3704], ["Ge", 0.752, 0.4986, 0.371], ["Ge", 0.125, 0.125, 0.3237], ["Ge", 0.375, 0.375, 0.3237], ["Ge", 0.125, 0.625, 0.3237], ["Ge", 0.375, 0.875, 0.3237], ["Ge", 0.625, 0.125, 0.3237], ["Ge", 0.875, 0.375, 0.3237], ["Ge", 0.625, 0.625, 0.3237], ["Ge", 0.875, 0.875, 0.3237], ["Ge", 0.0, 0.0, 0.2775], ["Ge", 0.25, 0.25, 0.2775], ["Ge", 0.0, 0.5, 0.2775], ["Ge", 0.25, 0.75, 0.2775], ["Ge", 0.5, 0.0, 0.2775], ["Ge", 0.75, 0.25, 0.2775], ["Ge", 0.5, 0.5, 0.2775], ["Ge", 0.75, 0.75, 0.2775], ["Ge", 0.125, 0.375, 0.2312], ["Ge", 0.375, 0.125, 0.2312], ["Ge", 0.125, 0.875, 0.2312], ["Ge", 0.375, 0.625, 0.2312], ["Ge", 0.625, 0.375, 0.2312], ["Ge", 0.875, 0.125, 0.2312], ["Ge", 0.625, 0.875, 0.2312], ["Ge", 0.875, 0.625, 0.2312], ["Ge", 0.0, 0.25, 0.185], ["Ge", 0.25, 0.0, 0.185], ["Ge", 0.0, 0.75, 0.185], ["Ge", 0.25, 0.5, 0.185], ["Ge", 0.5, 0.25, 0.185], ["Ge", 0.75, 0.0, 0.185], ["Ge", 0.5, 0.75, 0.185], ["Ge", 0.75, 0.5, 0.185], ["Ge", 0.125, 0.125, 0.1387], ["Ge", 0.375, 0.375, 0.1387], ["Ge", 0.125, 0.625, 0.1387], ["Ge", 0.375, 0.875, 0.1387], ["Ge", 0.625, 0.125, 0.1387], ["Ge", 0.875, 0.375, 0.1387], ["Ge", 0.625, 0.625, 0.1387], ["Ge", 0.875, 0.875, 0.1387], ["Ge", 0.9963, 0.9992, 0.0891], ["Ge", 0.245, 0.2527, 0.0916], ["Ge", 0.0003, 0.502, 0.0891], ["Ge", 0.2474, 0.7505, 0.0913], ["Ge", 0.4974, 0.0023, 0.0916], ["Ge", 0.7508, 0.2497, 0.0927], ["Ge", 0.5006, 0.5007, 0.0937], ["Ge", 0.7454, 0.7583, 0.0899], ["Ge", 0.1282, 0.3741, 0.0408], ["Ge", 0.3675, 0.1249, 0.0466], ["Ge", 0.126, 0.8759, 0.0425], ["Ge", 0.3716, 0.6164, 0.0481], ["Ge", 0.6258, 0.3771, 0.049], ["Ge", 0.866, 0.1274, 0.0427], ["Ge", 0.6236, 0.8901, 0.042], ["Ge", 0.8672, 0.6299, 0.0441], ["Ge", 0.9899, 0.2522, 0.9967], ["Ge", 0.2255, 0.0282, 0.9961], ["Ge", 0.0199, 0.7249, 0.9997], ["Ge", 0.2938, 0.4643, 0.9965], ["Ge", 0.4981, 0.253, 0.0063], ["Ge", 0.7089, 0.0507, 0.9911], ["Ge", 0.4877, 0.7542, 0.0067], ["Ge", 0.7599, 0.4825, 1.0], ["N", 0.9335, 0.8066, 0.8425], ["O", 0.7114, 0.2703, 0.8981], ["Lu", 0.8729, 0.8621, 0.9086], ["O", 0.079, 0.1983, 0.7237], ["Zr", 0.1102, 0.1308, 0.6596], ["Lu", 0.4483, 0.438, 0.5444], ["O", 0.1619, 0.0983, 0.5965], ["O", 0.5939, 0.1537, 0.9757], ["O", 0.7795, 0.2176, 0.5103], ["O", 0.5392, 0.0113, 0.7034], ["Lu", 0.5835, 0.9559, 0.6346], ["Lu", 0.7966, 0.4228, 0.7739], ["Lu", 0.4739, 0.8674, 0.743], ["O", 0.7596, 0.7651, 0.5745], ["O", 0.9716, 0.2361, 0.9385], ["Zr", 0.1174, 0.6163, 0.9172], ["O", 0.5711, 0.663, 0.9726], ["Zr", 0.6035, 0.3475, 0.8498], ["Zr", 0.2812, 0.6718, 0.8224], ["Lu", 0.3769, 0.1098, 0.6932], ["N", 0.3284, 0.7907, 0.7011], ["Zr", 0.3493, 0.3724, 0.7719], ["O", 0.7675, 0.0159, 0.9378], ["Lu", 0.1261, 0.9362, 0.5633], ["Lu", 0.6222, 0.1092, 0.7593], ["Lu", 0.0527, 0.1645, 0.8015], ["O", 0.772, 0.4395, 0.8448], ["Zr", 0.0652, 0.4358, 0.8387], ["N", 0.1585, 0.7518, 0.785], ["O", 0.0774, 0.8033, 0.693], ["O", 0.3489, 0.6021, 0.544], ["O", 0.6008, 0.4152, 0.7871], ["O", 0.7192, 0.9309, 0.8572], ["Lu", 0.3762, 0.7836, 0.5572], ["O", 0.0218, 0.4437, 0.5275], ["O", 0.0839, 0.5871, 0.6133], ["O", 0.7154, 0.2643, 0.735], ["O", 0.5917, 0.0955, 0.4938], ["Lu", 0.8801, 0.1909, 0.7138], ["O", 0.0281, 0.2694, 0.8614], ["O", 0.8128, 0.5164, 0.5944], ["O", 0.7664, 0.7069, 0.9048], ["O", 0.208, 0.0138, 0.6846], ["Zr", 0.8422, 0.9297, 0.7972], ["O", 0.4992, 0.8064, 0.6128], ["O", 0.9436, 0.0661, 0.6664], ["Zr", 0.069, 0.3891, 0.7341], ["Zr", 0.0147, 0.6738, 0.7464], ["Lu", 0.935, 0.5294, 0.6498], ["O", 0.2648, 0.2325, 0.6537], ["O", 0.2546, 0.0122, 0.9384], ["O", 0.8396, 0.8578, 0.483], ["O", 0.4344, 0.7587, 0.8019], ["O", 0.1152, 0.1336, 0.9809], ["Zr", 0.7412, 0.7412, 0.7228], ["Lu", 0.916, 0.8791, 0.6638], ["O", 0.1945, 0.0766, 0.8448], ["Zr", 0.352, 0.8735, 0.9132], ["O", 0.1096, 0.6029, 0.9851], ["Zr", 0.6847, 0.6197, 0.561], ["O", 0.1291, 0.6085, 0.4896], ["O", 0.0075, 0.7654, 0.9429], ["N", 0.2307, 0.8148, 0.602], ["Lu", 0.8424, 0.3757, 0.5438], ["O", 0.4481, 0.4848, 0.7235], ["O", 0.4308, 0.0782, 0.6239], ["O", 0.653, 0.4318, 0.5431], ["O", 0.3801, 0.5313, 0.8032], ["O", 0.3207, 0.5867, 0.6427], ["Zr", 0.0903, 0.8934, 0.8414], ["N", 0.4489, 0.2321, 0.7474], ["O", 0.7565, 0.263, 0.5934], ["O", 0.486, 0.7589, 0.8953], ["O", 0.9519, 0.3615, 0.6832], ["O", 0.8782, 0.6719, 0.6873], ["O", 0.2701, 0.166, 0.5233], ["O", 0.5049, 0.3288, 0.6549], ["O", 0.3616, 0.3744, 0.4886], ["O", 0.4622, 0.8901, 0.5098], ["Lu", 0.8321, 0.9197, 0.5535], ["O", 0.689, 0.0204, 0.5812], ["O", 0.6799, 0.8392, 0.7782], ["Zr", 0.3354, 0.4082, 0.8901], ["O", 0.8729, 0.0928, 0.8356], ["O", 0.0355, 0.9774, 0.7872], ["O", 0.2216, 0.7774, 0.8788], ["N", 0.9816, 0.529, 0.8906], ["O", 0.7218, 0.4954, 0.9438], ["O", 0.558, 0.5656, 0.6043], ["O", 0.6985, 0.4612, 0.6849], ["Lu", 0.8611, 0.3826, 0.9134], ["O", 0.7542, 0.6065, 0.77], ["Zr", 0.5656, 0.8474, 0.8406], ["O", 0.9683, 0.8925, 0.5986], ["Zr", 0.6113, 0.6224, 0.9116], ["O", 0.4078, 0.3573, 0.9756], ["O", 0.9901, 0.9965, 0.5166], ["O", 0.2744, 0.5179, 0.942], ["Zr", 0.5726, 0.3613, 0.7143], ["N", 0.9866, 0.5233, 0.7854], ["O", 0.0291, 0.984, 0.8952], ["Lu", 0.6569, 0.403, 0.62], ["O", 0.3219, 0.999, 0.7602], ["O", 0.8954, 0.8162, 0.748], ["O", 0.6247, 0.1735, 0.8294], ["O", 0.8755, 0.3799, 0.9866], ["O", 0.5222, 0.9842, 0.7975], ["O", 0.4117, 0.2998, 0.839], ["O", 0.0805, 0.5589, 0.7034], ["Zr", 0.2062, 0.8817, 0.7324], ["Lu", 0.83, 0.6335, 0.8424], ["Lu", 0.4748, 0.6736, 0.6585], ["Zr", 0.1156, 0.1469, 0.9082], ["Zr", 0.643, 0.1707, 0.5512], ["O", 0.2935, 0.3799, 0.5862], ["O", 0.8005, 0.0501, 0.7508], ["O", 0.5157, 0.4665, 0.8897], ["Zr", 0.1919, 0.7108, 0.6493], ["O", 0.492, 0.2547, 0.5654], ["O", 0.9341, 0.2948, 0.7728], ["O", 0.8655, 0.3938, 0.4711], ["O", 0.5638, 0.7055, 0.7197], ["O", 0.2435, 0.2725, 0.9072], ["Lu", 0.38, 0.0977, 0.8203], ["O", 0.6299, 0.6637, 0.8414], ["O", 0.7278, 0.8633, 0.6731], ["O", 0.2407, 0.3908, 0.719], ["O", 0.2208, 0.8244, 0.513], ["N", 0.2124, 0.5291, 0.8621], ["O", 0.1756, 0.3319, 0.7948], ["O", 0.4408, 0.9752, 0.8726], ["Lu", 0.1782, 0.5294, 0.5577], ["Zr", 0.7417, 0.108, 0.8749], ["Lu", 0.5483, 0.6, 0.7801], ["O", 0.3857, 0.838, 0.9753], ["Zr", 0.3248, 0.1911, 0.5877], ["Lu", 0.3321, 0.4102, 0.6594], ["N", 0.6627, 0.6496, 0.4914]]}, "structure_after_r2scan": {"lattice_angstrom": [[11.361, 0.0, 0.0], [0.0, 11.361, 0.0], [0.0, 0.0, 30.707]], "sites_fractional": [["Ge", 0.9655, 0.9622, 0.4611], ["Ge", 0.2875, 0.2511, 0.4675], ["Ge", 0.0084, 0.4929, 0.4658], ["Ge", 0.2147, 0.7275, 0.4686], ["Ge", 0.5032, 0.9645, 0.4712], ["Ge", 0.7727, 0.272, 0.4482], ["Ge", 0.5793, 0.5375, 0.4688], ["Ge", 0.7562, 0.7463, 0.4551], ["Ge", 0.1353, 0.3611, 0.4225], ["Ge", 0.3829, 0.1039, 0.4217], ["Ge", 0.1189, 0.8613, 0.4163], ["Ge", 0.3853, 0.6246, 0.4296], ["Ge", 0.6216, 0.3832, 0.412], ["Ge", 0.8796, 0.1149, 0.4132], ["Ge", 0.6233, 0.87, 0.4143], ["Ge", 0.8882, 0.6186, 0.4155], ["Ge", 0.0064, 0.2506, 0.3709], ["Ge", 0.2475, 0.9977, 0.3722], ["Ge", 0.9983, 0.7473, 0.3674], ["Ge", 0.2567, 0.4995, 0.376], ["Ge", 0.4937, 0.2435, 0.3714], ["Ge", 0.7465, 0.9976, 0.3688], ["Ge", 0.4925, 0.7446, 0.3717], ["Ge", 0.7547, 0.5028, 0.3682], ["Ge", 0.125, 0.125, 0.3237], ["Ge", 0.375, 0.375, 0.3237], ["Ge", 0.125, 0.625, 0.3237], ["Ge", 0.375, 0.875, 0.3237], ["Ge", 0.625, 0.125, 0.3237], ["Ge", 0.875, 0.375, 0.3237], ["Ge", 0.625, 0.625, 0.3237], ["Ge", 0.875, 0.875, 0.3237], ["Ge", 0.0, 0.0, 0.2775], ["Ge", 0.25, 0.25, 0.2775], ["Ge", 0.0, 0.5, 0.2775], ["Ge", 0.25, 0.75, 0.2775], ["Ge", 0.5, 0.0, 0.2775], ["Ge", 0.75, 0.25, 0.2775], ["Ge", 0.5, 0.5, 0.2775], ["Ge", 0.75, 0.75, 0.2775], ["Ge", 0.125, 0.375, 0.2312], ["Ge", 0.375, 0.125, 0.2312], ["Ge", 0.125, 0.875, 0.2312], ["Ge", 0.375, 0.625, 0.2312], ["Ge", 0.625, 0.375, 0.2312], ["Ge", 0.875, 0.125, 0.2312], ["Ge", 0.625, 0.875, 0.2312], ["Ge", 0.875, 0.625, 0.2312], ["Ge", 0.0, 0.25, 0.185], ["Ge", 0.25, 0.0, 0.185], ["Ge", 0.0, 0.75, 0.185], ["Ge", 0.25, 0.5, 0.185], ["Ge", 0.5, 0.25, 0.185], ["Ge", 0.75, 0.0, 0.185], ["Ge", 0.5, 0.75, 0.185], ["Ge", 0.75, 0.5, 0.185], ["Ge", 0.125, 0.125, 0.1387], ["Ge", 0.375, 0.375, 0.1387], ["Ge", 0.125, 0.625, 0.1387], ["Ge", 0.375, 0.875, 0.1387], ["Ge", 0.625, 0.125, 0.1387], ["Ge", 0.875, 0.375, 0.1387], ["Ge", 0.625, 0.625, 0.1387], ["Ge", 0.875, 0.875, 0.1387], ["Ge", 0.9966, 0.9984, 0.0899], ["Ge", 0.2464, 0.2516, 0.0921], ["Ge", 0.0021, 0.5016, 0.0894], ["Ge", 0.2485, 0.7492, 0.0922], ["Ge", 0.4997, 0.0011, 0.0921], ["Ge", 0.7503, 0.2507, 0.093], ["Ge", 0.5026, 0.4993, 0.0942], ["Ge", 0.7475, 0.7574, 0.0901], ["Ge", 0.1303, 0.3733, 0.0413], ["Ge", 0.3724, 0.1262, 0.0474], ["Ge", 0.1282, 0.875, 0.0434], ["Ge", 0.375, 0.6172, 0.0491], ["Ge", 0.6293, 0.38, 0.0477], ["Ge", 0.8669, 0.1278, 0.0438], ["Ge", 0.625, 0.889, 0.0419], ["Ge", 0.8709, 0.6303, 0.0437], ["Ge", 0.9928, 0.2509, 0.9991], ["Ge", 0.2328, 0.0248, 0.999], ["Ge", 0.0258, 0.7246, 0.0005], ["Ge", 0.2932, 0.4687, 0.9981], ["Ge", 0.5, 0.2555, 0.0061], ["Ge", 0.7103, 0.0522, 0.9922], ["Ge", 0.4923, 0.7505, 0.0074], ["Ge", 0.7688, 0.4821, 0.9994], ["N", 0.9417, 0.8112, 0.842], ["O", 0.7191, 0.2776, 0.8983], ["Lu", 0.8831, 0.8687, 0.909], ["O", 0.0838, 0.2265, 0.7102], ["Zr", 0.1297, 0.1212, 0.6602], ["Lu", 0.413, 0.4458, 0.5411], ["O", 0.1714, 0.0876, 0.5952], ["O", 0.595, 0.1542, 0.9758], ["O", 0.7486, 0.2414, 0.5043], ["O", 0.5447, 0.0126, 0.7019], ["Lu", 0.5956, 0.9385, 0.6277], ["Lu", 0.8122, 0.4249, 0.7723], ["Lu", 0.476, 0.8759, 0.745], ["O", 0.7234, 0.8004, 0.5778], ["O", 0.9785, 0.2303, 0.9411], ["Zr", 0.1296, 0.6227, 0.9179], ["O", 0.5768, 0.6587, 0.9737], ["Zr", 0.6149, 0.356, 0.8488], ["Zr", 0.2894, 0.6714, 0.8196], ["Lu", 0.4113, 0.1342, 0.6825], ["N", 0.335, 0.7901, 0.7037], ["Zr", 0.3513, 0.3683, 0.7738], ["O", 0.7692, 0.0176, 0.9392], ["Lu", 0.1168, 0.9308, 0.5627], ["Lu", 0.6257, 0.1188, 0.7591], ["Lu", 0.0493, 0.1705, 0.8101], ["O", 0.7803, 0.4424, 0.8433], ["Zr", 0.0802, 0.4415, 0.8404], ["N", 0.1583, 0.7543, 0.7864], ["O", 0.0774, 0.8128, 0.6939], ["O", 0.3155, 0.605, 0.5394], ["O", 0.6061, 0.4251, 0.7844], ["O", 0.7279, 0.9352, 0.8584], ["Lu", 0.3568, 0.7751, 0.5597], ["O", 0.9894, 0.4623, 0.5246], ["O", 0.0484, 0.5792, 0.6154], ["O", 0.7232, 0.2742, 0.7333], ["O", 0.5785, 0.0728, 0.5017], ["Lu", 0.8904, 0.1955, 0.7135], ["O", 0.0286, 0.2831, 0.8659], ["O", 0.7629, 0.5404, 0.5884], ["O", 0.7795, 0.7105, 0.9066], ["O", 0.2446, 0.0314, 0.6921], ["Zr", 0.8478, 0.9359, 0.7982], ["O", 0.5055, 0.779, 0.6088], ["O", 0.9599, 0.0627, 0.6684], ["Zr", 0.0767, 0.3999, 0.734], ["Zr", 0.0146, 0.6794, 0.75], ["Lu", 0.8817, 0.5269, 0.6494], ["O", 0.2713, 0.2353, 0.6476], ["O", 0.2631, 0.0102, 0.9414], ["O", 0.8449, 0.861, 0.482], ["O", 0.4456, 0.7611, 0.8055], ["O", 0.1227, 0.1308, 0.9844], ["Zr", 0.7439, 0.7535, 0.723], ["Lu", 0.9176, 0.8814, 0.6621], ["O", 0.1966, 0.0812, 0.8489], ["Zr", 0.3604, 0.8715, 0.9144], ["O", 0.1186, 0.6054, 0.9858], ["Zr", 0.6426, 0.6566, 0.565], ["O", 0.1162, 0.6134, 0.4884], ["O", 0.0156, 0.7673, 0.9439], ["N", 0.2094, 0.8035, 0.6031], ["Lu", 0.801, 0.4189, 0.5314], ["O", 0.4626, 0.5017, 0.7062], ["O", 0.4439, 0.0739, 0.6134], ["O", 0.5983, 0.4588, 0.5208], ["O", 0.3831, 0.5401, 0.7906], ["O", 0.2973, 0.586, 0.6424], ["Zr", 0.1013, 0.8966, 0.8398], ["N", 0.4574, 0.2389, 0.7461], ["O", 0.744, 0.2979, 0.5821], ["O", 0.5032, 0.7676, 0.8982], ["O", 0.9271, 0.3927, 0.6954], ["O", 0.8754, 0.6808, 0.6848], ["O", 0.277, 0.1781, 0.5191], ["O", 0.5049, 0.3025, 0.6587], ["O", 0.3688, 0.3784, 0.4792], ["O", 0.4648, 0.8567, 0.5091], ["Lu", 0.8254, 0.9333, 0.5506], ["O", 0.7024, 0.044, 0.5843], ["O", 0.6841, 0.841, 0.7805], ["Zr", 0.3479, 0.405, 0.8954], ["O", 0.8779, 0.1005, 0.8398], ["O", 0.0356, 0.9878, 0.7892], ["O", 0.2316, 0.7777, 0.8789], ["N", 0.9939, 0.5356, 0.8906], ["O", 0.7348, 0.4976, 0.9431], ["O", 0.5155, 0.5477, 0.5977], ["O", 0.6985, 0.4596, 0.6733], ["Lu", 0.8772, 0.3801, 0.9127], ["O", 0.7672, 0.61, 0.7666], ["Zr", 0.574, 0.8543, 0.842], ["O", 0.9553, 0.892, 0.5953], ["Zr", 0.6238, 0.6262, 0.9126], ["O", 0.4086, 0.3605, 0.9749], ["O", 0.9887, 0.0064, 0.5153], ["O", 0.2779, 0.5205, 0.9432], ["Zr", 0.5804, 0.3717, 0.7133], ["N", 0.9948, 0.525, 0.7883], ["O", 0.039, 0.9827, 0.8969], ["Lu", 0.6209, 0.4016, 0.6143], ["O", 0.3134, 0.972, 0.776], ["O", 0.8975, 0.8262, 0.7477], ["O", 0.6324, 0.183, 0.8294], ["O", 0.886, 0.3815, 0.9863], ["O", 0.5307, 0.9933, 0.7983], ["O", 0.417, 0.3085, 0.8394], ["O", 0.0909, 0.5725, 0.7079], ["Zr", 0.2129, 0.8835, 0.7323], ["Lu", 0.8441, 0.6354, 0.8448], ["Lu", 0.4515, 0.6701, 0.666], ["Zr", 0.1255, 0.1416, 0.913], ["Zr", 0.6327, 0.1773, 0.5498], ["O", 0.2682, 0.3804, 0.581], ["O", 0.8048, 0.0594, 0.7529], ["O", 0.5257, 0.471, 0.8896], ["Zr", 0.1615, 0.6955, 0.6495], ["O", 0.4918, 0.2792, 0.5689], ["O", 0.9464, 0.2894, 0.773], ["O", 0.8556, 0.403, 0.4619], ["O", 0.5681, 0.7153, 0.7208], ["O", 0.2524, 0.2684, 0.9089], ["Lu", 0.3813, 0.0944, 0.8237], ["O", 0.6432, 0.6668, 0.8429], ["O", 0.7314, 0.8716, 0.6718], ["O", 0.2518, 0.3984, 0.719], ["O", 0.2147, 0.831, 0.5122], ["N", 0.232, 0.5289, 0.8618], ["O", 0.18, 0.327, 0.7946], ["O", 0.4479, 0.978, 0.8743], ["Lu", 0.1457, 0.5324, 0.5584], ["Zr", 0.7425, 0.113, 0.8767], ["Lu", 0.5635, 0.612, 0.782], ["O", 0.3858, 0.8292, 0.9762], ["Zr", 0.321, 0.1909, 0.5823], ["Lu", 0.3349, 0.4122, 0.658], ["N", 0.6877, 0.6455, 0.4954]]}, "definitions": "The barrier for holes is the channel's valence edge less the insulator's, and that for electrons is the insulator's conduction edge less the channel's. By our own rule, the glass's valence edge passes over one filled level for every 20 anions, which in oxides usually puts it 0.2 to 0.7 eV under the highest, and with nitrogen can put it further. Its conduction edge passes over up to as many empty levels that are spread over fewer than ten atoms.", "run_times": ["r²SCAN and HSE06 on the channel's crystal in our DFT code (8 atoms): 44 s on 16 vCPUs (Intel Xeon).", "melt, quench and vibrations of the glass with PET-MAD, 6 runs (101 atoms): 2,057 to 2,162 s each on 4 vCPUs (AMD EPYC).", "r²SCAN relaxation of the glass in our DFT code, 6 runs (101 atoms): 250 to 1,208 s each on 16 vCPUs (AMD EPYC, Intel Xeon).", "levels of the glass in our DFT code, once with HSE06 and twice with dielectric-dependent PBE0, 6 runs (101 atoms): 399 to 893 s each on 16 vCPUs (AMD EPYC, Intel Xeon).", "melt and quench of the insulator on the channel with PET-MAD, 10 runs (226 atoms): 784 to 1,295 s each on 16 vCPUs (AMD EPYC, Intel Xeon).", "r²SCAN relaxation of the stack in our DFT code, 10 runs (226 atoms): 299 to 647 s each on 16 vCPUs (AMD EPYC)."]}